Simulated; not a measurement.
{"property": "formation energy and charge levels of a defect in a 2D semiconductor or insulator", "host": "monolayer GeS (puckered)", "formula": "GeS", "defect": "Na on a site of Ge", "symbol": "Na_Ge", "series": ["Atoms on a site of Ge, in monolayer GeS, with what is put in changing", "Monolayers with Na on the site of a cation, with the host changing"], "method": "Plane-wave PAW DFT in our DFT code, on a free-standing monolayer that repeats only in its plane, with no symmetry and no vibrations. r²SCAN+rVV10 made 76 rough relaxations in a cell of 48 sites at one k-point, from different sites, remade bonds, random moves and net spins, and from the lowest neutral shapes among 120 relaxations in a learned potential. The search had no starts from the learned potential PET-MAD. In 3,051 other cases its starts gave a neutral form over 0.1 eV (4% of a typical gap) below the other first starts' in 1.0%, and such a form of another defect in 2.4%. That test covered only neutral states. r²SCAN+rVV10 relaxed the lowest few at each charge in the main cell of 100 sites at Γ, and HSE06, which has no dispersion here, relaxed the lowest few of those, and each charge's shape at the next. r²SCAN+rVV10 also tried HSE06's lowest. rev-vdW-DF2 relaxed only r²SCAN+rVV10's lowest, or failing that HSE06's. Each of these three functionals has its own lattice, which is held. Forces were brought under 0.025 eV/Å. The charges from −2 to +2 were tried. The screened hybrid is a single point on HSE06's structure. It is r²SCAN with a share of exact exchange that follows the sheet's calculated screening, from 12% at short range to 100% at long range. Spin–orbit coupling is only in the values that name it, which are single points with any moment along the normal. Each listed charge's lowest state in the main cell was tested by our DFT code's search for lower electronic states. A charged cell is corrected to a lone defect by our own form of the dielectric-slab correction (after Komsa and others, Phys. Rev. X 4, 031044), with r²SCAN+rVV10's static polarisabilities and the far atoms' potentials.", "lab_check_and_known_error": "This kind missed its lab check for levels, sites and ionisation energies, and passed it for the type of doping. The levels were measured by tunnelling in Mo and W dichalcogenides on substrates, while these sheets are free, and are themselves uncertain by 0.1 to 0.35 eV. With spin–orbit shifts added, HSE06's one-electron levels missed 21 measured depths by 0.30 eV on average (14% of the gap, against a mark of 10%), mostly by being shallower, and ordered 87% of clearly different pairs rightly. Its charge transition levels missed 12 by 0.29 eV (15%), the screened hybrid's by 0.27 (14%), and both ordered only 55% rightly. HSE06 had the measured type of doping in 24 of 26 cases, and the site, shape or spin in 10 of 14, some of them measured on thicker crystals, and two hosts' ionisation energies missed by 3% on average. Before doubtful measurements were set aside those were 25 of 29, 10 of 15 and, for three hosts, 6%. No formation energy was checked against a measurement. In r²SCAN+rVV10, and mostly in Mo and W dichalcogenides, a cell about twice as large moved formation energies and levels by 0.02 eV on average (under 1% of the mean energy or gap), though a shallow carrier's can move by 0.2. In that functional VASP repeated 49 formation energies to 0.02 eV on average (0.7% of their mean size), and 99 levels to under 0.01 eV (0.3% of the gap). In 59 cases from across this kind, a search with three times the starts found an HSE06 state that was over 0.1 eV lower (4% of a typical gap) at 10 of 195 charges, by up to 0.85 eV, though at none in a Mo or W dichalcogenide.", "definitions": "A defect counts as named while its guests stay near their sites and no other atom leaves its own by most of a bond. Other defects of the same atoms, such as swaps, weren't searched in full. Charge transition levels are thermodynamic, between the lowest shapes and spins found at each charge, and include the weakly screened energy of charging a sheet in vacuum. Of the band gaps, only the screened hybrid's and G₀W₀'s have that energy too, so a level just beyond another method's edge (a negative depth) can be inside a free sheet's gap. The screened hybrid's depths can be a few tenths of an eV too large, as its gap is mostly wider than G₀W₀'s and lacks spin–orbit coupling. A substrate or a dielectric would narrow the gap, and make donors and acceptors shallower. A carrier spreads over the cell if its mean weight on the outer half of the atoms is over 60% of that on all. A charge that is only such a carrier isn't counted, and a method that doesn't hold a charge has no value for its levels. A defect that is positive at mid-gap acts as a donor, and one that is negative as an acceptor, while a neutral one may still be a deep trap. There two charges are given where a level lies within 0.1 eV, and a neutral defect's spread carrier counts as given up. The screening length is 2π times the in-plane polarisability. One-electron levels are Kohn–Sham eigenvalues above that method's valence band, aligned by the far atoms with no charge correction. They're among the ten bands on either side of the last filled one, less those that spread over the cell. Without spin or spin–orbit coupling each holds two electrons. HSE06's solid reservoirs have r²SCAN+rVV10's cells, which are scaled to its own minimum unless they hold layers, chains or molecules. In a limit that is rich in one of the host's elements, the monolayer sets the other's, and no further compound is considered. A method in which the monolayer is unstable against its elements has no such limits. Heights count from the bent sheet, and nearest atoms are in Å from the defect's middle, with z along the normal. Moments are Hirshfeld's. A small v is a vacancy.", "notes": ["At the charge +2, r²SCAN+rVV10 didn't hold a further hole at the defect.", "At the charge -2, r²SCAN+rVV10 didn't hold a further electron at the defect."], "host_values": {"lattice_constants_Å": {"HSE06": [3.543, 4.653], "r²SCAN+rVV10": [3.533, 4.606], "rev-vdW-DF2": [3.67, 4.376]}, "bonds_in_HSE06_Å": {"Ge–S": [2.4, 2.41]}, "band_gap_eV": {"HSE06": 2.46, "screened hybrid": 3.46, "r²SCAN+rVV10": 1.98, "rev-vdW-DF2": 1.65, "r²SCAN+rVV10 with spin–orbit coupling": 1.96, "G₀W₀ from r²SCAN, on HSE06's structure": 3.44}, "valence_band_from_the_vacuum_eV": {"HSE06": -5.59, "screened hybrid": -6.14, "r²SCAN+rVV10": -5.34, "rev-vdW-DF2": -5.16, "r²SCAN+rVV10 with spin–orbit coupling": -5.34}, "static_screening_length_in_r²SCAN+rVV10_Å": 34.8, "carriers_trapped_by_the_perfect_sheet": {"about": "In the same cells and methods, the sheet with no defect was searched for a pair of holes or of electrons that traps itself, from joined atoms and broken bonds, and in HSE06 for a single carrier, from a few distortions. A positive depth means that they are lower trapped than in the band, and a negative one that the state is metastable. No barrier to trapping was calculated, and none of this was checked against a measurement.", "states": [{"carriers": "an electron", "structure_in_HSE06": "No bond is made or broken. The sheet bends by 0.1 Å across the cell. The largest moment is 0.28 μB, on Ge.", "transition": "(0/-1)", "below_the_conduction_band_eV": {"HSE06": -0.33, "screened hybrid": 0.19}}, {"carriers": "two electrons", "structure_in_HSE06": "One S lies 0.87 Å outwards and 0.64 Å sideways from a site of S, with 2 Ge at 2.31 Å. From it, that site's other neighbours are 1 Ge at 3.06 Å. Of the host's atoms, these have drawn apart: Ge–S from 2.41 to 3.12 Å and Ge–S from 2.41 to 3.13 Å. The sheet bends by 0.4 Å across the cell.", "transition": "(0/-2)", "below_the_conduction_band_eV": {"HSE06": -0.29, "screened hybrid": 0.2, "r²SCAN+rVV10": -0.5}}, {"carriers": "a hole", "structure_in_HSE06": "No bond is made or broken. The sheet bends by 0.2 Å across the cell. The largest moment is 0.40 μB, on Ge.", "transition": "(+1/0)", "above_the_valence_band_eV": {"HSE06": -0.45, "screened hybrid": 0.01}}, {"carriers": "two holes", "structure_in_HSE06": "One S lies 0.40 Å outwards and 1.13 Å sideways from a site of S, with 3 Ge at 2.27, 2.50 and 2.58 Å. From it, that site's other neighbours are 1 Ge at 4.03 Å. The sheet bends by 0.5 Å across the cell.", "transition": "(+2/0)", "above_the_valence_band_eV": {"HSE06": -0.61, "screened hybrid": -0.24, "r²SCAN+rVV10": -0.97}}]}, "formation_energy_eV_per_formula_unit": {"HSE06": -0.44, "r²SCAN+rVV10": -0.32, "rev-vdW-DF2": -0.46}}, "formation_energy_when_neutral_eV": {"caution": "Some of these results are doubtful; see the notes after them.", "from bcc Na and diamond-structure Ge": {"HSE06": -0.73, "r²SCAN+rVV10": -1.0, "rev-vdW-DF2": -0.92}, "on the two limits": "They are lower bounds, since a guest's own compounds with the host's elements may form first, which can raise them by several eV.", "Ge-rich, with Na from bcc Na": {"HSE06": -0.73, "r²SCAN+rVV10": -1.0, "rev-vdW-DF2": -0.92}, "S-rich, with Na from bcc Na": {"HSE06": -1.17, "r²SCAN+rVV10": -1.33, "rev-vdW-DF2": -1.38}, "notes_on_the_results": {"caution": ["The defect overlaps its images, so this value depends on the cell's size. In r²SCAN+rVV10 it moves by +0.12 eV from Γ to the zone's boundary. In rev-vdW-DF2 a carrier spreads over the cell, unlike in HSE06."]}}, "charge_with_the_Fermi_level_at_mid_gap": {"HSE06": "-1", "screened hybrid": "-1", "r²SCAN+rVV10": "-1", "rev-vdW-DF2": "-1"}, "charges_stable_within_the_gap": {"HSE06": [1, 0, -1], "screened hybrid": [1, 0, -1]}, "charge_transition_levels": [{"transition": "(+1/0)", "caution": "Some of these results are doubtful; see the notes after them.", "from_the_vacuum_eV": {"HSE06": -5.1, "screened hybrid": -5.34, "r²SCAN+rVV10": -5.35, "rev-vdW-DF2": -5.21, "r²SCAN+rVV10 with spin–orbit coupling": -5.35}, "above_the_valence_band_eV": {"HSE06": 0.49, "screened hybrid": 0.81, "r²SCAN+rVV10": -0.02, "rev-vdW-DF2": -0.05, "r²SCAN+rVV10 with spin–orbit coupling": -0.02}, "below_the_conduction_band_eV": {"HSE06": 1.97, "screened hybrid": 2.65, "r²SCAN+rVV10": 2.0, "rev-vdW-DF2": 1.7, "r²SCAN+rVV10 with spin–orbit coupling": 1.97}, "notes_on_the_results": {"caution": ["In rev-vdW-DF2 a carrier spreads over the cell, unlike in HSE06."]}}, {"transition": "(0/-1)", "caution": "Some of these results are doubtful; see the notes after them.", "from_the_vacuum_eV": {"HSE06": -4.95, "screened hybrid": -5.02, "r²SCAN+rVV10": -4.89, "rev-vdW-DF2": -4.69, "r²SCAN+rVV10 with spin–orbit coupling": -4.89}, "above_the_valence_band_eV": {"HSE06": 0.64, "screened hybrid": 1.12, "r²SCAN+rVV10": 0.44, "rev-vdW-DF2": 0.47, "r²SCAN+rVV10 with spin–orbit coupling": 0.44}, "below_the_conduction_band_eV": {"HSE06": 1.82, "screened hybrid": 2.34, "r²SCAN+rVV10": 1.54, "rev-vdW-DF2": 1.19, "r²SCAN+rVV10 with spin–orbit coupling": 1.51}, "notes_on_the_results": {"caution": ["In rev-vdW-DF2 a carrier spreads over the cell, unlike in HSE06."]}}], "agreement_of_the_methods": "HSE06, r²SCAN+rVV10 and rev-vdW-DF2 agree on the sign of the formation energy from the elements, and span 0.27 eV, or 27% of the largest. HSE06, screened hybrid, r²SCAN+rVV10 and rev-vdW-DF2 agree on its charge at mid-gap. From the vacuum, the 4 functionals' (+1/0) levels span 0.25 eV, or 10% of HSE06's gap. From the vacuum, the 4 functionals' (0/-1) levels span 0.33 eV, or 13% of HSE06's gap.", "states": [{"charge": 1, "method": "HSE06", "net_spin_μB": 0, "structure": "One S lies 0.82 Å outwards and 1.34 Å sideways from a site of S, with 2 Ge at 2.22 and 2.40 Å and 1 Na at 3.21 Å. From it, that site's other neighbours are 1 Ge at 4.23 Å. One Na lies 0.07 Å inwards and 0.54 Å sideways from a site of Ge, with 5 S at 2.72, 2.79, 2.89, 3.03 and 3.21 Å. Those two sites are 2.41 Å apart. The sheet bends by 0.4 Å across the cell.", "Bader_charges_e": ["S -0.86", "Na +0.87"], "one_electron_levels_in_the_gap_eV": {"HSE06": ["1.91: empty, 68% on Ge, 31% on S"], "r²SCAN+rVV10 with spin–orbit coupling": ["1.36 (×2): empty"]}, "charge_correction_eV": 0.64, "nearest_atoms": ["S 0.51 -0.67 -1.48", "Na -0.25 0.25 1.50", "Ge 1.36 -2.36 -0.32", "Ge 1.68 1.42 -1.44", "S -2.17 -1.67 1.31", "S 1.68 -1.74 1.77", "Ge -2.31 2.46 -1.12", "S 1.46 2.48 0.84", "S -1.98 2.72 1.19", "Ge -2.17 -2.32 -0.93", "S 3.56 0.27 -0.70", "S -0.29 -3.89 -0.61", "S -3.85 0.71 -0.87", "Ge -3.93 -0.19 1.48"]}, {"charge": 0, "method": "HSE06", "net_spin_μB": 1, "structure": "One Na lies 0.12 Å outwards and 0.50 Å sideways from a site of Ge, with 5 S at 2.74, 2.79, 2.84, 3.03 and 3.09 Å. The sheet bends by 0.3 Å across the cell.", "largest_moments_μB": ["Ge 0.41", "S 0.14", "S 0.11", "S 0.10"], "Bader_charges_e": ["Na +0.87"], "one_electron_levels_in_the_gap_eV": {"HSE06": ["0.92: down, empty, 50% on Ge, 50% on S"], "r²SCAN+rVV10 with spin–orbit coupling": ["0.13: empty"]}, "nearest_atoms": ["Na 0.00 0.00 1.51", "S 1.96 -2.05 1.56", "S -1.83 -2.09 1.34", "S 0.08 0.15 -1.22", "S -1.68 2.45 0.93", "S 1.80 2.45 0.94", "Ge 1.85 -2.74 -0.56", "Ge -1.78 -2.56 -0.93", "Ge -3.58 -0.56 1.41", "Ge 3.75 -0.48 1.49"], "next_states_found": [{"higher_by_eV": {"HSE06": 0.04}, "net_spin_μB": 1, "structure": "One Na lies 0.08 Å outwards and 0.38 Å sideways from a site of Ge, with 5 S at 2.74, 2.77, 2.83, 3.15 and 3.23 Å. The sheet bends by 0.2 Å across the cell."}, {"higher_by_eV": {"HSE06": 0.5}, "net_spin_μB": 1, "structure": "One S lies 0.51 Å beyond the sheet's outer plane of atoms, bridging two atoms, with 2 Ge at 2.22 and 2.41 Å and 1 Na at 3.04 Å. One Na lies 0.25 Å inwards and 0.49 Å sideways from a site of Ge, with 5 S at 2.74, 2.84, 2.89, 3.04 and 3.06 Å. A site of S is empty, and around it Ge–Ge is 3.62 Å, against 3.54 Å in the perfect sheet. Those two sites are 2.41 Å apart. The sheet bends by 0.4 Å across the cell."}]}, {"charge": -1, "method": "HSE06", "net_spin_μB": 0, "structure": "One Na lies 0.37 Å sideways from a site of Ge, with 5 S at 2.72, 2.78 (×2) and 3.14 (×2) Å. The sheet bends by 0.2 Å across the cell.", "Bader_charges_e": ["Na +0.87"], "one_electron_levels_in_the_gap_eV": {"HSE06": [], "r²SCAN+rVV10 with spin–orbit coupling": []}, "charge_correction_eV": 0.65, "nearest_atoms": ["Na 0.00 0.00 1.23", "S -1.89 -2.03 1.12", "S 1.89 -2.03 1.12", "S 0.00 0.44 -1.46", "S 1.74 2.58 0.84", "S -1.74 2.58 0.84", "Ge 3.60 -0.48 1.23", "Ge -3.60 -0.48 1.23"]}], "lowest_neutral_shapes_of_the_search": [{"method": "r²SCAN+rVV10, roughly, in the small cell", "above_the_lowest_eV": 0.0, "net_spin_μB": 1, "structure": "One Na lies 0.08 Å outwards and 0.43 Å sideways from a site of Ge, with 5 S at 2.75, 2.78, 2.83, 3.07 and 3.16 Å."}, {"method": "r²SCAN+rVV10, roughly, in the small cell", "above_the_lowest_eV": 0.17, "net_spin_μB": 1, "structure": "One Na lies 0.16 Å outwards and 0.34 Å sideways from a site of Ge, with 5 S at 2.73, 2.78, 2.96, 3.11 and 3.20 Å."}], "run_times": ["r²SCAN+rVV10 single point in our DFT code (48 atoms): 17 s on 4 vCPUs (AMD EPYC).", "r²SCAN+rVV10 rough relaxations of the search, up to eight in turn, in our DFT code, 18 runs (48 atoms): 77 to 4,468 s each on 4 vCPUs (AMD EPYC 9755).", "relaxations with a learned potential, and not DFT (48 atoms): 6 s on one shared H100.", "r²SCAN+rVV10 single point in our DFT code, 5 runs (100 atoms): 32 to 145 s each on 16 vCPUs (AMD EPYC, AMD EPYC 9755, Intel Xeon).", "r²SCAN+rVV10 relaxation in our DFT code, 11 runs (100 atoms): 142 to 510 s each on 16 vCPUs (AMD EPYC 9755).", "HSE06 single point in our DFT code (100 atoms): 12 s on one H200.", "HSE06 relaxation in our DFT code, 9 runs (100 atoms): 13 to 47 s each on one H100.", "HSE06 search for a lower electronic state in our DFT code, 3 runs (100 atoms): 27 to 30 s each on one H100.", "r²SCAN+rVV10 search for a lower electronic state in our DFT code, 4 runs (100 atoms): 209 to 353 s each on 16 vCPUs (AMD EPYC 9755).", "screened hybrid single point in our DFT code (100 atoms): 23 s on one H200.", "screened hybrid single point with a search for a lower electronic state in our DFT code, 3 runs (100 atoms): 35 to 70 s each on one H100.", "rev-vdW-DF2 single point in our DFT code (100 atoms): 49 s on 16 vCPUs (Intel Xeon).", "rev-vdW-DF2 relaxation with a search for a lower electronic state in our DFT code, 3 runs (100 atoms): 118 to 370 s each on 16 vCPUs (AMD EPYC 9755).", "r²SCAN+rVV10 spin–orbit single point in our DFT code (100 atoms): 9 s on one H200.", "r²SCAN+rVV10 spin–orbit single point with a search for a lower electronic state in our DFT code, 3 runs (100 atoms): 11 to 23 s each on one H100."]}